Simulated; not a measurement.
{"guest": "Ge", "face": "RhAl(110)", "about": "Ge in place of Al, from the face inwards. That bears on whether it gathers at the face of a growing film of RhAl, or is buried in it. The face was cut from the crystal with a = 2.99 Å, with Al and Rh outermost.", "method": "Plane-wave PAW DFT in VASP 6.6.1, with its usual datasets at 450 eV. rev-vdW-DF2 made the structures, from the proposals of the learned potential PET-MAD. RPBE, BEEF-vdW and r²SCAN+rVV10 are single points on those, with all lengths scaled to each one's own lattice. The face is an ideal one, in a small cell with no other defect, and energies are electronic unless they say otherwise. The slab is Al36Rh36, 10.7 Å thick with its lowest 24 atoms held, in a cell of 0.76 nm² by 24.1 Å. Its k-mesh is 3×3 for structures and 4×4 shifted for energies, which are extrapolated from a Gaussian smearing of 0.2 eV, and have a dipole correction. The slab's runs have no spin, and each state was tested for a magnet from one start in rev-vdW-DF2. Against rev-vdW-DF2's, lengths are +1.1% in RPBE, +0.7% in BEEF-vdW, -0.5% in r²SCAN+rVV10. The guest is counted from solid Ge, and the atom that it replaces from solid Al, which needn't be in equilibrium with this compound.", "search": "One Al atom was replaced in each of 3 of its planes. At each site, PET-MAD relaxed 32 starts up to 1.5 Å off the site, and DFT the lowest one or two that stayed within 2.4 Å of it and left the other atoms on theirs. Any structure in which whole planes of the film had slid was set aside, even if lower, since these values are for the unfaulted film. The guest may be lower between the atoms, on top of the face, or where a neighbour has filled the site, none of which is sought here, and nor is any barrier.", "known_errors": ["Our check against measurements, mostly quoted ones, had only lone atoms in pure metals, with no halogen and only two on a lattice site. It added the interstitials' zero-point energies. For the deepest H's energy against the enthalpy of solution in the bulk, in 14 cases (H), rev-vdW-DF2 was off by a mean 0.11 eV (24% of their mean size), and by 21% in the changes between them, which met our mark. The first figure is 42% in RPBE, 52% in BEEF-vdW and 23% in r²SCAN+rVV10. For the face's state against the deepest, beside the enthalpy of segregation, in 15 cases (C, S, Si and H), rev-vdW-DF2 was off by a mean 0.29 eV (23% of their mean size), and by 56% in the changes between them, which missed our mark. The first figure is 25% in RPBE, 25% in BEEF-vdW and 30% in r²SCAN+rVV10. Those on a lattice site were off by 0.70 eV (50%) and 0.75 eV (79%), against measurements that we had marked beforehand as weak.", "In random samples, the differences between a case's states and tops moved by a mean 0.01 eV (1% of their mean size) and at most 0.10 eV, in 174 cases, with two more k-points each way in rev-vdW-DF2. Lone atoms' formation energies then moved by a mean 0.01 eV (1% of their mean size) and at most 0.14 eV, in 171 cases. The Bader charges' grid wasn't tested.", "Our DFT code, a second code with its own datasets, differed on the energies between states and tops by a mean 0.02 eV (1% of their mean size) and at most 0.14 eV, in 122 cases, and in r²SCAN+rVV10 by a mean 0.02 eV (1% of their mean size) and at most 0.15 eV, in 122 cases. It didn't repeat the formation energies.", "On lattice sites, a larger slab moved those differences in rev-vdW-DF2 by a mean 0.11 eV (13% of their mean size) and at most 0.53 eV, in 18 cases, and the formation energies by a mean 0.09 eV (5% of their mean size) and at most 0.59 eV, in 20 cases.", "Between the atoms, a larger slab moved those differences in rev-vdW-DF2 by a mean 0.08 eV (4% of their mean size) and at most 0.37 eV, in 9 cases, and the formation energies by a mean 0.05 eV (4% of their mean size) and at most 0.20 eV, in 9 cases.", "With three times the starts, on the same potential, 1 of 119 states and 1 of 15 tops were new or over 0.05 eV lower."], "sites": [{"site_under_the_outermost_atoms_Å": 0.0, "the_guest_lies": "in the site", "formation_energy_eV": {"rev-vdW-DF2": 0.37, "RPBE": 0.37, "BEEF-vdW": 0.36, "r²SCAN+rVV10": 0.4, "range": "0.04 eV, 11% of their mean size", "signs": "agree"}, "energy_over_that_at_4.3_Å_eV": {"rev-vdW-DF2": -1.19, "RPBE": -1.2, "BEEF-vdW": -1.24, "r²SCAN+rVV10": -1.24, "range": "0.05 eV, 4% of their mean size", "signs": "agree"}, "in_rev-vdW-DF2": {"move_off_the_site_Å": 0.2, "height_over_the_clean_face's_outermost_atoms_Å": 0.2, "nearest_neighbours_Å": {"Rh": [2.58, 2.58, 2.59, 2.59, 2.87, 2.87], "Al": [3.0, 3.0]}, "bader_charge_e": 0.21, "largest_move_of_a_film_atom_Å": 0.04, "it_and_its_neighbours_Å": "Ge 0.00 0.00 0.20; Rh -2.46 0.68 -0.19; Rh 2.46 -0.68 -0.19; Rh 1.49 2.08 -0.19; Rh -1.49 -2.08 -0.19; Rh -0.49 1.40 -2.26; Rh 0.49 -1.40 -2.26; Al 0.99 -2.82 -0.02; Al -0.99 2.82 -0.02"}}, {"site_under_the_outermost_atoms_Å": 2.2, "the_guest_lies": "in the site", "formation_energy_eV": {"rev-vdW-DF2": 1.27, "RPBE": 1.32, "BEEF-vdW": 1.35, "r²SCAN+rVV10": 1.35, "range": "0.08 eV, 6% of their mean size", "signs": "agree"}, "energy_over_that_at_4.3_Å_eV": {"rev-vdW-DF2": -0.29, "RPBE": -0.25, "BEEF-vdW": -0.26, "r²SCAN+rVV10": -0.3, "range": "0.05 eV, 18% of their mean size", "signs": "agree"}, "in_rev-vdW-DF2": {"move_off_the_site_Å": 0.01, "height_over_the_clean_face's_outermost_atoms_Å": -2.17, "nearest_neighbours_Å": {"Rh": [2.46, 2.46, 2.57, 2.58, 2.58, 2.58, 2.61, 2.61]}, "bader_charge_e": 0.45, "largest_move_of_a_film_atom_Å": 0.09, "it_and_its_neighbours_Å": "Ge 0.00 0.00 -2.17; Rh 0.49 -1.40 -0.21; Rh -0.49 1.40 -0.21; Rh -2.48 0.70 -2.26; Rh 2.48 -0.70 -2.26; Rh 1.49 2.10 -2.26; Rh -1.49 -2.10 -2.26; Rh 0.49 -1.40 -4.32; Rh -0.49 1.40 -4.32"}}, {"site_under_the_outermost_atoms_Å": 4.3, "the_guest_lies": "in the site", "formation_energy_eV": {"rev-vdW-DF2": 1.55, "RPBE": 1.57, "BEEF-vdW": 1.6, "r²SCAN+rVV10": 1.64, "range": "0.09 eV, 6% of their mean size", "signs": "agree"}, "in_rev-vdW-DF2": {"move_off_the_site_Å": 0.01, "height_over_the_clean_face's_outermost_atoms_Å": -4.3, "nearest_neighbours_Å": {"Rh": [2.51, 2.51, 2.57, 2.57, 2.57, 2.57, 2.58, 2.58], "Al": [3.02, 3.02, 3.04, 3.04, 3.04, 3.04]}, "bader_charge_e": 0.42, "largest_move_of_a_film_atom_Å": 0.05, "it_and_its_neighbours_Å": "Ge 0.00 0.00 -4.30; Rh -0.49 1.40 -2.27; Rh 0.49 -1.40 -2.27; Rh 2.48 -0.70 -4.33; Rh -2.48 0.70 -4.33; Rh -1.49 -2.10 -4.33; Rh 1.49 2.10 -4.33; Rh -0.49 1.40 -6.41; Rh 0.49 -1.40 -6.41; Al 1.01 -2.85 -4.31; Al -1.01 2.85 -4.31; Al 2.01 0.71 -6.46; Al -2.01 -0.71 -6.46; Al -2.02 -0.71 -2.14; Al 2.02 0.71 -2.14"}}], "run_times": ["rev-vdW-DF2 single points on a crystal at several volumes in VASP, 3 runs (1 to 2 atoms): 364 to 756 s each on 16 vCPUs (AMD EPYC).", "RPBE single points on a crystal at several volumes in VASP, 3 runs (1 to 2 atoms): 19 to 40 s each on 16 vCPUs (AMD EPYC).", "BEEF-vdW single points on a crystal at several volumes in VASP, 3 runs (1 to 2 atoms): 347 to 414 s each on 16 vCPUs (AMD EPYC).", "r²SCAN+rVV10 single points on a crystal at several volumes in VASP, 3 runs (1 to 2 atoms): 100 to 207 s each on 16 vCPUs (AMD EPYC).", "a search with the learned potential PET-MAD, 4 runs (72 atoms): 47 to 57 s each on 16 vCPUs (AMD EPYC).", "rev-vdW-DF2 relaxation of a slab in VASP, with the learned potential PET-MAD choosing the steps, 5 runs (72 atoms): 937 to 1,335 s each on 16 vCPUs (AMD EPYC, Intel Xeon).", "rev-vdW-DF2 single point on a slab in VASP, with Bader's charges by critic2, 4 runs (72 atoms): 408 to 825 s each on 16 vCPUs (AMD EPYC, Intel Xeon).", "RPBE, BEEF-vdW and r²SCAN+rVV10 single points on a slab in VASP, 4 runs (72 atoms): 3,185 to 5,144 s each on 16 vCPUs (AMD EPYC).", "rev-vdW-DF2 test for spin in VASP, 4 runs (72 atoms): 6,776 to 10,228 s each on 16 vCPUs (AMD EPYC)."]}